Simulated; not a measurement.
{"step": "SiHI2* → SiHI* + I*", "face": "tetragonal MoSi₂(110)", "about": "Part of a network of reactions for the thermal atomic layer deposition of MoSi2 on itself. The slab was cut from the crystal at rev-vdW-DF2's lattice (a = 3.215, c = 7.867 Å), and is 6.8 Å thick, with its lowest 50% of atoms held and Mo and Si outermost. In rev-vdW-DF2 its surface energy is 8% above that of the lowest face that was tried, (112), at chemical potentials midway between those of the film's equilibria with its two neighbouring solids. In rev-vdW-DF2's tests of this slab with Cl, CO and an adatom, a finer k-mesh than the energies' moved an energy of adsorption by up to 0.005 eV (0.2%), a wider cell (where the site was the same) by 0.007 eV (0.3%), and more held layers by 0.04 eV (2.1%), where the percentages are of those energies' mean size. The film is taken to be this form of the crystal, though it may grow in another, or be amorphous.", "method": "Plane-wave PAW DFT in our DFT code. rev-vdW-DF2 made the structures and vibrations, from starts that learned potentials proposed, and r²SCAN+rVV10, optB88-vdW and RPBE are single points on those structures. optB88-vdW is close kin to rev-vdW-DF2, so their agreement shows little, and RPBE has no dispersion, so it binds large fragments too weakly. A star marks what is adsorbed. Each fragment is alone in its cell on a clean face, where a film that grows is crowded and rough. Energies are electronic, with no zero-point energy unless they say so. The slab is Mo28Si56, with its lowest 42 atoms held, in a cell of 1.25 nm² by 22.5 Å, with a dipole correction. Its k-mesh is 2×2 shifted for structures and 3×3 for energies, which are extrapolated from a Gaussian smearing of 0.2 eV. Each energy had a search for lower electronic states. rev-vdW-DF2's also tested for a magnet, and the other methods have spin only where it found one. Wavenumbers are with the slab held still, so by the reduced mass the stretch of a bond to one of its atoms is too low, by up to about half where that atom is much the lighter. Reactants and products are each at their lowest found, and apart, from runs that aren't among those timed here. Atoms count as bonded within 1.22 times the sum of their covalent radii plus 0.1 Å, and hollows of different stacking aren't told apart.", "search": "The learned potential PET-MAD began 18 scans and 40 guesses with the bonds half made, and refined the lowest, which it also tried at 24 other places. Another learned potential climbed from 32 copies of the lowest tops. DFT tried 3 of the lowest paths, and a lower one may exist. Moves between sites and conformers are taken to be faster than the step. One calculator jumped between all these structures, which is the likely cause of any warning on its trajectory's energy.", "known_errors": ["Against 15 barriers of small molecules on Ru, Rh, Ir and NiAl, derived from measurements (three are those of functionals that match molecular beams, one of them RPBE), the mean absolute error was 0.41 eV (46% of the mean size) in rev-vdW-DF2, 0.50 (55%) in r²SCAN+rVV10, 0.35 (39%) in optB88-vdW and 0.16 (18%) in RPBE. On average rev-vdW-DF2 put the 7 from the gas 0.56 eV (77%) too low, the 5 splittings on the surface 0.29 eV (31%) too low and the 3 recombinations 0.28 eV (22%) too high. In rev-vdW-DF2, 29 differences between them of over 0.2 eV (0.87 on average) were 58% off, and 86% had the right sign. So rev-vdW-DF2 missed our pass mark (0.2 eV and 25%, with differences under 50% off and 85% right in sign). RPBE met it. Trends between faces are barely tested. No measured case had a halogen, a precursor or a large ligand, or was on Mo or a silicide.", "A random 162 steps were searched again on PET-MAD alone, about three times as hard and from another seed. In rev-vdW-DF2 its top was over 0.1 eV lower (about 14% of a typical barrier) in 24, and that much higher in 11. Only 10 of the lower ones were converged saddles that lead to the products, and those were at most 0.5 eV lower.", "As a test of the program alone, VASP made r²SCAN+rVV10 single points on the same structures for 1099 steps of smaller fragments without spin. Its barriers differed from our DFT code's by a mean 0.004 eV (0.6% of their mean size), and by at most 0.03."], "outcome": "The top is a saddle that was converged on DFT's forces, with a negative curvature along its mode. DFT relaxations from its two sides gave the structures before and after it. Those could stop at 0.05 eV/Å, so either may be a shelf and no true minimum.", "top_above_the_reactants_eV": {"rev-vdW-DF2": 0.22, "r²SCAN+rVV10": 0.25, "optB88-vdW": 0.19, "RPBE": 0.23, "range": "0.06 eV, 27% of their mean size (0.06 eV without RPBE)"}, "reaction_energy_eV": {"rev-vdW-DF2": 0.15, "r²SCAN+rVV10": 0.12, "optB88-vdW": 0.12, "RPBE": 0.08, "range": "0.07 eV, 60% of their mean size (0.03 eV without RPBE)", "signs": "agree"}, "rates": {"about": "By transition-state theory, at kT/h over the highest in free energy of the top and the two sides, with no tunnelling, diffusion or count of equivalent paths. Where two fragments meet, a constant is per site, and is to be multiplied by both coverages. The adsorbate's atoms vibrate harmonically on a rigid slab, with imaginary modes and those under 50 cm⁻¹ raised to that, which understates the entropy of what is loosely bound.", "°C": [200, 300, 400], "forward": {"rev-vdW-DF2_zero_point_change_to_the_top_eV": -0.02, "rev-vdW-DF2_prefactor_over_the_top_at_300_°C_per_s": "5.7e+12", "log10_rate_constant_per_s": {"rev-vdW-DF2": [10.5, 11.0, 11.2], "r²SCAN+rVV10": [10.3, 10.7, 11.1], "optB88-vdW": [10.9, 11.2, 11.5], "RPBE": [10.5, 10.9, 11.2], "range": [0.6, 0.5, 0.4], "range_without_RPBE": [0.6, 0.5, 0.4]}}, "backward": {"rev-vdW-DF2_zero_point_change_to_the_top_eV": 0.0, "rev-vdW-DF2_prefactor_over_the_top_at_300_°C_per_s": "2.5e+12", "log10_rate_constant_per_s": {"rev-vdW-DF2": [11.7, 11.8, 11.9], "r²SCAN+rVV10": [11.1, 11.3, 11.5], "optB88-vdW": [11.6, 11.8, 11.9], "RPBE": [10.8, 11.1, 11.3], "range": [0.9, 0.7, 0.6], "range_without_RPBE": [0.6, 0.5, 0.4]}}}, "in_rev-vdW-DF2": {"apart": {"SiHI2*": "I to 1 Mo (×2); Si to 1 Mo and 1 Si", "I*": "I to 1 Mo", "SiHI*": "Si to 1 Mo and 2 Si; I to 1 Mo"}, "along_the_path": {"before": {"eV_against_the_top_on_the_structures_mesh": -0.21, "parting_Si2–I4_Å": 2.82, "bonded": "I to 1 Mo (×2); Si to 1 Mo and 1 Si"}, "top": {"eV_against_the_top_on_the_structures_mesh": 0.0, "parting_Si2–I4_Å": 4.22, "bonded": "I to 1 Mo (×2); Si to 1 Mo and 1 Si"}, "after": {"eV_against_the_top_on_the_structures_mesh": -0.08, "parting_Si2–I4_Å": 4.87, "bonded": "I to 1 Mo (×2); Si to 1 Mo and 1 Si"}}, "at_the_top": {"bonds_to_the_slab_Å": {"I1–Mo(s)": [2.87], "Si2–Mo(s)": [2.39], "Si2–Si(s)": [2.79], "I4–Mo(s)": [2.78]}, "own_bonds_Å": {"I1–Si2": 2.7, "Si2–H3": 1.51}, "bader_charge_e": -0.57, "bader_charges_e": {"I1": -0.34, "Si2": 0.82, "H3": -0.62, "I4": -0.42}, "work_function_eV": {"clean": 4.45, "with_it": 4.75}, "d_band_centre_of_the_bonded_atoms_when_clean_eV": -0.11, "largest_move_of_a_slab_atom_Å": 0.14, "wavenumbers_cm-1": "43i 35 37 48 73 102 118 187 315 354 658 2040", "structure_Å": "I1 0.00 0.00 2.68; Si2 0.72 2.55 2.15; H3 1.51 2.65 3.44; I4 -3.44 2.21 2.74; Mo(s) -0.22 -0.83 -0.06; Si(s) 1.55 1.08 -0.07; Mo(s) 0.63 3.52 -0.03; Mo(s) -3.63 2.12 -0.03"}}, "run_times": ["a search for a fragment's poses with the learned potential PET-MAD (88 atoms): 461 s on 16 vCPUs (AMD EPYC).", "a search for a step's saddles with the learned potential PET-MAD (88 atoms): 465 s on 16 vCPUs (AMD EPYC).", "rev-vdW-DF2 search for a saddle and its ends in our DFT code, with the learned potential PET-MAD choosing the steps (88 atoms): 1,888 s on 16 vCPUs (Intel Xeon).", "rev-vdW-DF2 relaxation of a slab in our DFT code (84 atoms): 23 s on 16 vCPUs (AMD EPYC).", "rev-vdW-DF2 single point on a slab in our DFT code, with a search for lower electronic states, 3 runs (84 to 88 atoms): 35 to 324 s each on 16 vCPUs (AMD EPYC, Intel Xeon).", "r²SCAN+rVV10 single point on a slab in our DFT code, with a search for lower electronic states, 2 runs (84 to 88 atoms): 251 to 268 s each on 16 vCPUs (Intel Xeon).", "optB88-vdW single point on a slab in our DFT code, with a search for lower electronic states, 2 runs (84 to 88 atoms): 51 to 63 s each on 16 vCPUs (AMD EPYC, Intel Xeon).", "RPBE single point on a slab in our DFT code, with a search for lower electronic states, 2 runs (84 to 88 atoms): 101 to 147 s each on 16 vCPUs (Intel Xeon).", "searches for saddles and their ends with a learned potential, and not DFT (88 atoms): 28 s on one shared H100.", "rev-vdW-DF2 force constants of an adsorbate by finite differences in our DFT code (88 atoms): 266 s on 16 vCPUs (AMD EPYC)."]}